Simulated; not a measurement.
{"formula": "LaTe2", "space_group": "P4/nmm", "property": "plasma frequency and Fermi velocity", "method": {"name": "r²SCAN+rVV10", "program": "The DFT code and BoltzTraP2 26.3.1", "known_error": "In our tests on 28 metals, its plasma frequencies missed the measured ones by 13% in the median and were mostly too high, most of all in the magnets Fe and FeSn, at 1.7 and 2.6 times the measured."}, "notes": ["BoltzTraP2 interpolated the bands from 4620 irreducible k-points. The sums over the Fermi surface are at 300 K, without spin–orbit coupling. The plasma frequency is Drude's, unscreened. All electrons are taken to have one mean free path λ, which isn't calculated. Correlations that make electrons heavier are left out.", "The remaining notes are on the crystal's structure and ground state.", "A measured crystal that otherwise matches it is reported with a distortion to a lower symmetry, which the calculated one lacks."], "values": {"plasma_frequency_eV": 4.69, "rms_fermi_velocity_1e5_m_per_s": 12.5, "resistivity_times_mean_free_path_1e-16_ohm_m2": 28.8, "lowest_plasma_frequency_eV": 0.28, "highest_plasma_frequency_eV": 5.74, "resistivity_times_mean_free_path_along_best_axis_1e-16_ohm_m2": 19.3, "resistivity_times_mean_free_path_along_worst_axis_1e-16_ohm_m2": null}, "structure": {"origin_choice": 2, "cell": {"a": 4.551, "c": 9.216}, "sites": [["La", "2c", 0.25, 0.25, 0.2731], ["Te", "2a", 0.75, 0.25, 0], ["Te", "2c", 0.25, 0.25, 0.6334]], "relaxed_in": "r²SCAN+rVV10", "starting_structure": "a calculated one from the Materials Project"}, "ground_state": {"method": "r²SCAN+rVV10", "program": "dft", "energy_above_hull_meV_per_atom": 0, "magnetic_order": "none"}, "notes_on_the_results": {"notes": ["The plasma frequency is 5.74 eV in the ab plane and 0.28 along c, with a root mean square of 4.69.", "The resistivity times λ is 19.3 × 10⁻¹⁶ Ω m² in the ab plane and 2500 along c, with a harmonic mean of 28.8. A product of over 999 isn't given as a value, since it is only rough, and the k-mesh's noise can make it far too low."]}, "run_times": {"this_property": ["r²SCAN+rVV10 single point with band energies, 2 runs (6 atoms, 216 k-points): 21 s (bands at 50 k-points) and 29 s (bands at 108 k-points) on 4 vCPUs (Intel Xeon).", "r²SCAN+rVV10 single point with band energies, 10 runs (6 atoms, 216 k-points): from 8 s (bands at 256 k-points) to 35 s (bands at 2,310 k-points) on 16 vCPUs (AMD EPYC), summing to 2.8 min.", "BoltzTraP2, band interpolation and Boltzmann transport, 5 runs (6 atoms, 2 bands): from 4 s (50 irreducible k-points) to 20 s (1,695 irreducible k-points) on 4 vCPUs (Intel Xeon), summing to 37 s.", "BoltzTraP2, band interpolation and Boltzmann transport (6 atoms, 2 bands, 4,620 irreducible k-points): 1.9 min on 32 vCPUs (AMD EPYC).", "Together these used 1.9 vCPU-hours."]}}